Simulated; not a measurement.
{"formula": "BaPdP", "space_group": "P2_13", "property": "relaxed structure and formation energy", "method": {"name": "r²SCAN", "program": "dft", "known_error": "On compounds other than oxides and halides in our tests, it missed measured formation enthalpies by 0.06 eV per atom and volumes by 1.6% on average. Its competing phases and elements may have used any of our builds. Put on one zero, their energies agreed within 0.13 meV per atom in nine of ten, but about one magnetic run in fifty ended in another state."}, "notes": ["A learned potential took the relaxation's first steps, and DFT finished it. No distortion of lower symmetry was looked for, except any that an order of spins or orbitals brings, so the crystal may be unstable against one.", "The hull is built from a list of measured and predicted phases of these elements, in the same method. Most of those were relaxed by a learned potential and then loosely by DFT, which in a few left the potential's cell as it was.", "In our tests the cohesive energies of 22 transition metals missed by 0.4 eV per atom on average, and a compound carries its elements' errors in proportion.", "The states at the Fermi level are averaged over about 0.1 eV.", "The formation energy is relative to bcc Ba, fcc Pd (ferromagnetic in r²SCAN, unlike the real metal; the moments lower that metal by about 10 meV per Pd atom) and black P (measured enthalpies usually start from red P or else from white P, which lies higher)."], "values": {"formation_energy_eV_per_atom": -1.108, "energy_above_hull_meV_per_atom": 0, "cohesive_energy_eV_per_atom": 4.28, "band_gap_eV": 0.0, "states_at_fermi_level_per_eV_per_atom": 0.31, "unenhanced_sommerfeld_coefficient_mJ_per_K2_per_mol_of_atoms": 0.72, "density_g_per_cm3": 6.35, "volume_Å3_per_atom": 23.96, "magnetic_order": "none", "dimensions_of_bonding": 3, "is_polar": false, "nearest_neighbours_Å": {"Pd–P": 2.38, "Ba–P": 3.19}, "neighbours": {"Ba": "4 P (1 at 3.19 and 3 at 3.29 Å) [BaP₄, all to one side, with angles of 79 and 116°; 3 more P at 3.97 Å]", "Pd": "3 P at 2.38 Å [PdP₃ trigonal plane]", "P": "3 Pd at 2.38 Å and 4 Ba (1 at 3.19 and 3 at 3.29 Å)"}, "shortest_distances_of_other_pairs_Å": {"Ba–Pd": 3.31}, "lowest_mixture_of_other_formulas": [{"formula": "Ba4Pd5P5", "space_group": "Cmcm", "share_of_atoms": 0.424, "formation_energy_eV_per_atom": -1.006, "structure_is_by_analogy": true}, {"formula": "BaPd3P", "space_group": "I4_1md", "share_of_atoms": 0.303, "formation_energy_eV_per_atom": -0.837, "structure_is_from": "OQMD"}, {"formula": "Ba5P4", "space_group": "Cmce", "share_of_atoms": 0.273, "formation_energy_eV_per_atom": -1.27, "structure_is_from": "the Materials Project"}], "energy_above_that_mixture_meV_per_atom": -81}, "structure": {"cell": {"a": 6.601}, "sites": [["Ba", "4a", 0.1112, 0.1112, 0.1112], ["Pd", "4a", 0.4009, 0.4009, 0.4009], ["P", "4a", 0.8326, 0.8326, 0.8326]], "relaxed_in": "r²SCAN", "before_relaxation": {"source": "a calculated one from the Open Quantum Materials Database", "space_group": "P2_13", "cell": {"a": 6.648}, "sites": [["Ba", "4a", 0.108, 0.108, 0.108], ["Pd", "4a", 0.4018, 0.4018, 0.4018], ["P", "4a", 0.8314, 0.8314, 0.8314]]}}, "notes_on_the_results": {"notes": ["Through its 4 P, Ba shares edges with 3 Pd, and corners with 12 Ba (Ba–P–Ba 76 to 135°) and 6 Pd. Through its 3 P, Pd shares edges with 3 Ba, and corners with 6 Ba and 6 Pd (Pd–P–Pd 117°).", "Another structure of this formula, one from the Materials Project in space group P2_1/c, lies 1 meV per atom above the crystal, which counts as a tie, and its volume is about 6% larger.", "The relaxed crystal is itself among the listed phases, one built by analogy with a form of BaPtP.", "No lower state came from starting with parallel spins."]}, "run_times": {"relaxation_and_ground_state": ["The learned potential PET-MAD, first guess at the structure, which DFT may not use (12 atoms): 13 s on 4 vCPUs (AMD EPYC).", "r²SCAN single point, 5 runs (12 atoms): from 8 s (108 k-points, light settings) to 21 s (432 k-points) on 4 vCPUs (AMD EPYC), summing to 69 s.", "r²SCAN relaxation (12 atoms, 128 k-points, 5 steps): 12 s on 16 vCPUs (AMD EPYC).", "r²SCAN single point with band energies (12 atoms, 250 k-points, bands at 58 k-points): 11 s on 16 vCPUs (AMD EPYC).", "Together these used 12 vCPU-minutes."]}}